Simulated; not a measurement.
{"formula": "HfSnSe4", "space_group": "C2/m", "property": "lattice thermal conductivity", "of": {"temperature_K": 600}, "method": {"name": "the phonons' Boltzmann equation with three-phonon, four-phonon and isotope scattering but none by electrons, and wave-like tunnelling between branches, on forces from r²SCAN+rVV10", "program": "The DFT code, phono3py 4.13 and FourPhonon 1.3, with our own scripts for the force constants", "known_error": "In our tests near 300 K, some in PBEsol, crystals that were too anharmonic for this method or had imaginary modes came out at 0.3 to 4 times the measured value."}, "notes": ["The crystal is taken as perfectly ordered, and any mixing of its elements on one kind of site, as in a solid solution, would usually lower the conductivity, and greatly if their masses differ widely.", "An element's sites are numbered in the order in which the structure lists them.", "The supercells' electrons are smeared by 0.2 eV, which weakens any anomaly that comes from the Fermi surface.", "Wavevectors q are in the reciprocal axes of the conventional cell.", "The values leave out spin–orbit coupling."], "caution": "Some of these results are doubtful; see the notes after them.", "structure": {"cell": {"a": 12.733, "b": 3.778, "c": 6.645, "beta": 98.77}, "sites": [["Hf", "2a", 0, 0, 0], ["Sn", "2d", 0, 0.5, 0.5], ["Se", "4i", 0.1245, 0, 0.3702], ["Se", "4i", 0.3756, 0, 0.1219]], "relaxed_in": "r²SCAN+rVV10", "starting_structure": "a calculated one from the Alexandria database"}, "values": {"conductivity_W_per_m_K": null}, "ground_state": {"method": "r²SCAN+rVV10", "program": "dft", "energy_above_hull_meV_per_atom": 60, "magnetic_order": "none"}, "notes_on_the_results": {"notes": ["The conductivity isn't settled, since at 600 K the calculated widths of its phonons are on average 9.3% of their frequencies, and we trust this perturbation theory only up to 8%. The fitted force constants give no imaginary phonon.", "The solution itself came to 1.38 W/(m K), as a mean over directions. That and the figures below may be far off, and count as no values. In our tests, crystals that were too anharmonic mostly came out at 0.4 to 0.9 times their measured conductivities, but CuI at 4 times. The force constants were fitted to the forces in 244 randomly displaced supercells, without the long-range forces of Born charges, which need a gap.", "By direction, the solution came to 0.52 W/(m K) along a, 2.27 along b and 1.37 along c, and its principal values are 0.50, 1.37 and 2.27. The lowest lies 2° from the normal to b and c. Across weak bonds the value is the least sure: in three layered crystals, other random supercells moved it by 11 to 24%, and the ratio of the best direction to the worst by up to 37%.", "In r²SCAN+rVV10 the crystal has no gap, or one of under 0.1 eV. Heat that electrons carry, which is most of a good metal's, is left out, and so is their scattering of phonons. In our test, InAs, InSb and black phosphorus, whose calculated gaps are under 0.1 eV, came within 13% of their measured conductivities. Cu, TiC and θ-TaN came within 15% of the lattice's part in published calculations that have that scattering, but W was 4 times as high. Al was about 2 to 3.5 times as high as published even without it. TiN, HfN, TaC and NbC, which were checked for their high values, were 4 to 9 times as high as published lattice parts.", "The heat capacity is 1.56 MJ/(m³ K). In displacements as large as classical thermal motion's, the cubic forces are 27% of the harmonic ones. The strongest bonds set that figure, which says little of a loosely held atom. Over all the modes, most of which carry little heat, the phonons' widths are on average 9.3% of their frequencies. Four-phonon collisions make 18% of the scattering of those that carry the heat.", "Half of the heat is carried by phonons below 26 cm⁻¹, and nine tenths below 86, in a spectrum that reaches 236. Half is carried by free paths of over 19 nm, in modes that hold 0.98% of the heat capacity. Half is carried by phonons that are faster than 2.0 km/s, and half by those that live longer than 10 ps. These medians follow whichever modes still carry the heat, so more scattering can raise them. Those figures are of the mean over directions. In the worst one, half of the heat is carried by modes that hold 0.14% of the heat capacity, and the carriers' velocities have a median component that way of 1.3 km/s, and their lifetimes a median of 24 ps. In the best, those are 0.90%, 1.8 km/s and 5.1 ps.", "By frequency, in steps of 20 cm⁻¹ from zero, the shares of the heat are 31, 35, 13, 10, 4, 2 and 2%, with 4% above 140. By branch, counted from the lowest at each wavevector, the first 6 carry 20, 26, 25, 12, 7 and 3%, and the other 12 together 6%.", "These are the 8 modes with the largest shares of the heat on this mesh of 2,090 wavevectors, each with its number of equivalent wavevectors, its frequency, speed and lifetime, and their joint share: branch 3 at q = (1/5, 1/19, 0), ×4, 21 cm⁻¹, 3.8 km/s, 44 ps, 4.2%; branch 3 at q = (0, 1/19, 0), ×2, 20 cm⁻¹, 4.1 km/s, 54 ps, 3.4%; branch 3 at q = (0, 0, 1/11), ×2, 18 cm⁻¹, 3.9 km/s, 44 ps, 2.3%; branch 2 at q = (0, 1/19, 0), ×2, 11 cm⁻¹, 2.3 km/s, 110 ps, 2.0%; branch 3 at q = (1/5, 0, −1/11), ×2, 19 cm⁻¹, 3.6 km/s, 34 ps, 1.7%; branch 2 at q = (0, 0, 1/11), ×2, 10 cm⁻¹, 2.2 km/s, 91 ps, 1.5%; branch 3 at q = (1/5, 0, 0), ×2, 12 cm⁻¹, 2.2 km/s, 74 ps, 1.5%; branch 2 at q = (0, 1/19, 1/11), ×4, 15 cm⁻¹, 2.3 km/s, 35 ps, 1.1%. The modes nearest Γ also stand for the longer waves that the mesh misses, so their shares, and those of the lowest frequencies, depend on the mesh. The four-phonon rates are sampled at random, so the lifetime and share of a mode that is scattered mostly that way can be far off.", "It would be 28% higher without four-phonon scattering, the same with one isotope of each element, and 2% lower by relaxation times, which treat every collision as resisting the flow. Tunnelling between modes gives 11% of it, or 0.16 W/(m K), which is left out of the shares of the heat above. Our own correction for the longest sound waves, which phono3py's mesh samples poorly, gives 10% of the conductivity. In grains of 100 nm, whose walls scatter every phonon, it is 1.06 W/(m K), or 77% as much. That includes 0.16 W/(m K) of tunnelling, which was calculated again with the walls' scattering added to the modes' widths. Of the heat in those grains, tunnelling aside, half is carried below 36 cm⁻¹ and nine tenths below 102, and the lowest three branches carry 62%. With tunnelling, the conductivity within such a grain is 0.38 W/(m K) along a, 1.77 along b and 1.04 along c. Tunnelling isn't calculated again for the mean values without four-phonon scattering and with one isotope of each element, but is held at 0.16 W/(m K).", "By the fitted force constants, the lowest optical mode at Γ is 42 cm⁻¹, with 39% of its kinetic energy on Sn, 39% on Hf and 22% on Se (15% on Se1); and the lowest mode of the waves that double the cell, at the zone-boundary point q = (1, 0, 0), is 17 cm⁻¹, moving the atoms mostly along b, with 48% of its kinetic energy on Se (26% on Se2 and 22% on Se1), 34% on Hf and 17% on Sn. Under 40 cm⁻¹ the fit can be off by tens of cm⁻¹, and can hide a weak instability. A mode can be low because its atoms are heavy, so these shares needn't show which atom is held most loosely.", "At 600 K its phonons are strongly damped. Heat then also shifts their frequencies, which is left out, and can change the value by a third or more.", "A separate calculation of its harmonic spectrum, by frozen waves, found no imaginary mode at its own wavevectors.", "The remaining notes are on the crystal's structure and ground state.", "The ground state's bands, in r²SCAN+rVV10, touch or overlap only slightly, and that functional can close a real gap."]}, "run_times": {"this_property": ["Drawing of randomly displaced supercells: 2 s on 4 vCPUs (Intel Xeon).", "r²SCAN+rVV10 single point, 248 runs: from 8 s (18 atoms, 36 k-points) to 41 s (30 atoms, 42 k-points) on 16 vCPUs, summing to 75 min.", "phono3py and FourPhonon, phonon Boltzmann transport with three-phonon scattering and randomly sampled four-phonon processes, after a fit of force constants to given forces (6 atoms, 2,090 three-phonon q-points): 5.3 min on 16 vCPUs (Intel Xeon).", "Together these used 21 vCPU-hours."]}}